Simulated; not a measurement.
{"formula": "La3Pt2Sn7", "space_group": "Cmmm", "property": "plasma frequency and Fermi velocity", "method": {"name": "r²SCAN", "program": "The DFT code and BoltzTraP2 26.3.1", "known_error": "In our tests on 28 metals, its plasma frequencies missed the measured ones by 13% in the median and were mostly too high, most of all in the magnets Fe and FeSn, at 1.7 and 2.6 times the measured."}, "notes": ["BoltzTraP2 interpolated the bands from 15480 irreducible k-points. The sums over the Fermi surface are at 300 K, without spin–orbit coupling. The plasma frequency is Drude's, unscreened. All electrons are taken to have one mean free path λ, which isn't calculated. Correlations that make electrons heavier are left out.", "The remaining notes are on the crystal's structure and ground state.", "r²SCAN puts grey tin, the reference for Sn, about 0.1 eV per atom too far below white tin, the metal (against the real difference in Mehl et al., arXiv:2010.07168). So a metal's formation energy can be about 0.1 eV too high for each Sn atom, as our fit to measured intermetallics also finds, with a wide scatter. That changes its energy above the hull only where elemental Sn is a competing phase."], "values": {"plasma_frequency_eV": 3.31, "rms_fermi_velocity_1e5_m_per_s": 5.93, "resistivity_times_mean_free_path_1e-16_ohm_m2": 28.5, "lowest_plasma_frequency_eV": 2.23, "highest_plasma_frequency_eV": 4.03, "resistivity_times_mean_free_path_along_best_axis_1e-16_ohm_m2": 19.4, "resistivity_times_mean_free_path_along_worst_axis_1e-16_ohm_m2": 58.9}, "structure": {"cell": {"a": 4.72, "b": 28.293, "c": 4.692}, "sites": [["La", "2a", 0, 0, 0], ["La", "4j", 0, 0.3177, 0.5], ["Pt", "4i", 0, 0.1304, 0], ["Sn", "2c", 0.5, 0, 0.5], ["Sn", "4i", 0, 0.2222, 0], ["Sn", "4i", 0, 0.4139, 0], ["Sn", "4j", 0, 0.0859, 0.5]], "relaxed_in": "r²SCAN", "starting_structure": "a guess, made by putting other elements into another crystal's structure, and relaxing or resizing it with learned potentials"}, "ground_state": {"method": "r²SCAN", "program": "dft", "energy_above_hull_meV_per_atom": 19, "magnetic_order": "none"}, "notes_on_the_results": {"notes": ["The plasma frequency is 4.03 eV along a, 3.41 along c and 2.23 along b, with a root mean square of 3.31. On their own k-mesh, these sums have 0.31 states per eV and atom at the Fermi level.", "The resistivity times λ is 19.4 × 10⁻¹⁶ Ω m² along a, 27.2 along c and 58.9 along b, with a harmonic mean of 28.5."]}, "run_times": {"this_property": ["r²SCAN single point with band energies, 26 runs (12 atoms, 144 k-points): from 11 s (bands at 60 k-points) to 1.8 min (bands at 1,548 k-points) on 16 vCPUs (AMD EPYC), summing to 25 min.", "BoltzTraP2, band interpolation and Boltzmann transport, 5 runs (12 atoms, 7 bands): from 2 s (60 irreducible k-points) to 24 s (2,115 irreducible k-points) on 4 vCPUs (Intel Xeon), summing to 38 s.", "BoltzTraP2, band interpolation and Boltzmann transport, 2 runs (12 atoms, 7 bands): 1.7 min (5,712 irreducible k-points) and 15 min (15,480 irreducible k-points) on 32 vCPUs.", "Together these used 16 vCPU-hours."]}}